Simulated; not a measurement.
{"formula": "Hf5Rh3", "space_group": "P4/mmm", "property": "orbital make-up of the electronic states", "method": {"name": "r²SCAN, with Löwdin's projections of the states", "program": "our DFT code", "known_error": "In our tests on 61 crystals, our DFT code and VASP agreed within 0.05 eV on a centre and 1 point on a share nine times in ten, but another choice of orbitals often changes a share by 10 to 60% of itself, and typically moves a centre by 0.1 eV, or by 0.3 for an early metal's d and 0.7 for a metal's p."}, "notes": ["Our DFT code projects the states on free atoms' orbitals, made orthogonal by Löwdin's method, and our own script averages over energy, so counts and shares are approximate.", "A shell's centre is the mean energy of the middle 80% of its filled states, over all its element's atoms, and its marks are the means around their 10% and 90% points. Its count includes its share of the bonds, so a formally empty shell has one too.", "Energies are from the Fermi level, and states are counted down to −12 eV, or −17 for Hf 5d. A shell may have gaps between its marks, so its centre is a mean and needn't be a level. Weight in a distant band can pull a mark far out, and the centre too.", "Densities of states are of both spins, and are converged to about 5%, except beside narrow peaks and in dips. Those at the Fermi level are averaged over about 0.1 eV, so beside a steep edge they take in its tail.", "The rest of the states lies in shells that aren't named, such as most elements' outer s, or in no orbital, as between the atoms. Most metals' empty p shells aren't projected on, so their neighbours' counts and shares take in part of that weight.", "These states are calculated without spin–orbit coupling, which would split Hf 5d."], "structure": {"cell": {"a": 3.265, "c": 13.723}, "sites": [["Hf", "1a", 0, 0, 0], ["Hf", "2g", 0, 0, 0.2363], ["Hf", "2h", 0.5, 0.5, 0.3813], ["Rh", "1b", 0, 0, 0.5], ["Rh", "2h", 0.5, 0.5, 0.1125]], "relaxed_in": "r²SCAN", "starting_structure": "a calculated one from the Alexandria database"}, "values": {"filled_shells": {"Hf 5d": {"electrons_per_atom": 3.0, "centre_eV": -2.27, "lower_mark_eV": -4.6, "upper_mark_eV": -0.5}, "Rh 4d": {"electrons_per_atom": 8.3, "centre_eV": -3.26, "lower_mark_eV": -4.6, "upper_mark_eV": -1.6}}, "states_at_the_fermi_level_per_eV_per_atom": 0.66, "mean_states_per_eV_per_atom_in_ranges_from_the_fermi_level": {"−1.5 to 0 eV": 0.77, "−0.3 to 0 eV": 0.66, "0 to 0.3 eV": 0.63, "0 to 1.5 eV": 0.8}, "shares_at_the_fermi_level_percent": {"Hf 5d": 51, "Rh 4d": 32, "the rest": 17}, "states_at_the_fermi_level_per_eV_per_atom_of_its_element": {"Hf 5d": 0.54, "Rh 4d": 0.56}}, "ground_state": {"method": "r²SCAN", "program": "our DFT code", "energy_above_hull_meV_per_atom": 5, "magnetic_order": "none"}, "notes_on_the_results": {"notes": ["Within 1.5 eV of the Fermi level the density of states, per eV and atom and averaged over about 0.1 eV, is highest (1.69) at −0.75 eV. It stays above half of that from −0.93 to −0.53 eV. Within 1.5 eV of the Fermi level it is lowest (0.42) at −1.45 eV."]}, "run_times": {"this_property": ["Our DFT code, r²SCAN single point with density of states (8 atoms, 363 k-points, 2,000-point k-mesh for the density of states): 20 s on 16 vCPUs (AMD EPYC)."]}}